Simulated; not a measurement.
{"material": "Zn0.67Mg0.33O with Sc on 12.5% of the cation sites and compensating vacancies on 6.25% of the cation sites, stress-free", "series": ["Zn0.67Mg0.33O with 6 X on cation sites and 3 cation vacancies, in a cell of 48 formula units, stress-free: the element X changes", "Zn0.67Mg0.33O with 2n Sc on cation sites and n cation vacancies, in a cell of 48 formula units, stress-free: the number n changes"], "method": "Plane-wave PAW DFT in our DFT code, with static nuclei, in a neutral periodic cell of 48 formula units, Zn23Mg16Sc6O48. Structures were searched with the learned potential PET-MAD, which also proposed the steps, and relaxed on r²SCAN+rVV10's forces at the k-point (¼, ¼, ¼). Values in r²SCAN, PBEsol and LDA are each relaxed again in that functional, on its own lattice, and HSE06's are single points on the r²SCAN+rVV10 structures. Energies, gaps and charges are taken on four k-points that include Γ, after a search for lower electronic states, which also tries spin in the main method, and in the others if the gap is narrow. A gap is between the last filled and the first empty level there, a defect's included. The smooth cutoff is centred at 570 eV, or 510 eV in HSE06. The cell's size and c/a are free, and it keeps its hexagonal shape. The cations are in one fixed quasi-random arrangement. Coordinations are Hoppe's effective ones, with their weighted bond lengths. The dopants' and vacancies' sites aren't searched again in the reversed state, so it can differ in energy.", "known_errors": ["The checks against measurements give mean differences, for r²SCAN+rVV10 unless another method is named. Our marks were set beforehand. A value's is in brackets, and changes between compositions or stresses have to be within 50% of their size, with 80% going the right way.", "The polarisation, against the remanent one of AlScN, AlBN, AlYN, AlGdN, GaScN and ZnMgO films: 7% off on 15 values (mark 10%); the changes are 37% off; 6 of 6 go the right way. This met our marks.", "The steepest slope of a uniform reversal's energy against its polarisation, in stress-free cells, against alloy films' coercive fields: 4.0 times as large on 9 values (mark 50%). This missed our marks. In clamped AlScN it's 6 times. Films switch by nuclei and moving walls.", "That slope's relative changes, against those of coercive fields: the changes are 39% off; 12 of 14 go the right way. This met our marks.", "Barriers have no measured values. Other dopants weren't checked, nor the effects of vacancies.", "VASP's r²SCAN+rVV10 differs by 1% on 6 barriers (of 228 meV per formula unit on average).", "In undoped crystals, on 24 barriers (of 409 meV per formula unit on average), the differences from the RPA are 3% for r²SCAN+rVV10, 4% for r²SCAN, 8% for PBEsol, 4% for LDA and 2% for HSE06.", "The free path is searched twice, the second time harder, and the lower sound one is kept. ", "Our DFT code warns that the Berry phases' mesh is coarse, but 2×2×4 k-points changed 7 polarisations by 0.2% at most.", "Another quasi-random arrangement of the dopants changed 12 uniform barriers by 4% on average, and 19 meV per formula unit at most."], "starting_state": {"r²SCAN+rVV10": {"a_A": 3.341, "c_A": 4.899, "c_over_a": 1.466, "mean_u": 0.4212, "least_and_most_buckling_of_a_column_A": [-0.13, 0.47], "volume_per_cation_site_A3": 23.68, "by_element": {"Zn": {"coordination": 3.9, "bond_A": 1.971, "bader_charge_e": 1.28}, "Mg": {"coordination": 4.0, "bond_A": 1.975, "bader_charge_e": 1.74}, "Sc": {"coordination": 4.2, "bond_A": 2.017, "bader_charge_e": 2.04}, "O": {"coordination": 3.8, "bond_A": 1.979, "bader_charge_e": -1.45}}}, "gap_eV": {"r²SCAN+rVV10": 1.89, "HSE06": 3.02}}, "uniform_reversal": {"by the layered hexagonal structure": {"motion": "Each buckled layer flattens, and buckles the other way.", "no_band_to_a_reversed_state": "In r²SCAN+rVV10 the reversed state flattened into the non-polar layered structure. It ended with a mean buckling of 0.04 Å the reversed way, 23 columns flat, and its atoms 0.12 Å rms sideways from their sites."}}, "run_times": ["one route's r²SCAN+rVV10 relaxations and elastic bands in our DFT code, with starts and steps from PET-MAD (93 atoms): 371 s on 8 vCPUs (AMD EPYC 9755).", "r²SCAN+rVV10 single points in our DFT code, with a search for lower electronic states and Bader charges (93 atoms): 529 s on 8 vCPUs (AMD EPYC 9755).", "the phases, bands and saddle relaxed again in r²SCAN, in our DFT code, with steps from PET-MAD (93 atoms): 182 s on 8 vCPUs (AMD EPYC 9755).", "r²SCAN single points in our DFT code, with a search for lower electronic states (93 atoms): 236 s on 8 vCPUs (AMD EPYC 9755).", "the phases, bands and saddle relaxed again in PBEsol, in our DFT code, with steps from PET-MAD (93 atoms): 114 s on 8 vCPUs (AMD EPYC 9755).", "PBEsol single points in our DFT code, with a search for lower electronic states (93 atoms): 63 s on 8 vCPUs (AMD EPYC 9755).", "the phases, bands and saddle relaxed again in LDA, in our DFT code, with steps from PET-MAD (93 atoms): 121 s on 8 vCPUs (AMD EPYC 9755).", "LDA single points in our DFT code, with a search for lower electronic states (93 atoms): 55 s on 8 vCPUs (AMD EPYC 9755).", "HSE06 single points in our DFT code, with a search for lower electronic states (93 atoms): 29 s on one H100."]}